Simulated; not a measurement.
{"formula": "Hf3PTe3", "space_group": "I4_132", "property": "band gap", "method": {"name": "HSE06, without phonons or spin–orbit coupling, but for the values that name the coupling", "program": "dft", "known_error": "In our tests on 27 semiconductors to which it gave under 1 eV, HSE06 missed the measured gap by 0.2 eV on average."}, "notes": ["HSE06's band edges were sought on its k-mesh, at points where the ground state's bands lie at or near their edges, and where its own levels pointed to a narrower gap. So a place that symmetry doesn't fix is usually taken from those bands, and is only rough.", "The change that spin–orbit coupling makes to the gap is from HSE06 made self-consistent with it.", "In our tests on 16 gaps under 4 eV, HSE06 with the coupling was 0.2 eV narrower than measured on average, and it can be 1 eV narrower in an ionic crystal.", "Coordinates of k are in the reciprocal axes of the conventional cell."], "caution": "Some of these results are doubtful; see the notes after them.", "structure": {"cell": {"a": 11.123}, "sites": [["Hf", "24g", 0.125, 0.1051, 0.3551], ["P", "8a", 0.125, 0.125, 0.125], ["Te", "24h", 0.125, 0.381, 0.869]], "relaxed_in": "r²SCAN", "starting_structure": "a guess, made by putting other elements into another crystal's structure, and relaxing or resizing it with learned potentials"}, "values": {"band_gap_eV": 0.08, "gap_type": "indirect", "valence_top_at": "near k = (0.34, 0, 0)", "conduction_bottom_at": "near k = (0.67, 0.33, 0.33)", "least_direct_gap_eV": 0.27, "least_direct_gap_at": "N", "band_gap_with_spin_orbit_eV": 0.0}, "ground_state": {"method": "r²SCAN", "program": "dft", "energy_above_hull_meV_per_atom": 0, "band_gap_eV": 0.0, "band_gap_with_spin_orbit_eV": 0.0, "magnetic_order": "none"}, "notes_on_the_results": {"notes": ["With the coupling, any gap is under 0.05 eV.", "The remaining notes are on the crystal's structure and ground state.", "The ground state's bands, in r²SCAN, touch or overlap only slightly, and that functional can close a real gap.", "Spin–orbit coupling takes the ground state's density of states at the Fermi level from 0.20 to 0.26 per eV per atom."]}, "run_times": {"this_property": ["HSE06 single point with band energies, 5 runs (28 atoms): from 64 s (2×2×2 k-mesh, bands at 4 k-points) to 3.0 min (3×3×3 k-mesh, bands at 5 k-points) on 32 vCPUs (Intel Xeon), summing to 9.3 min.", "HSE06+SOC single point with band energies (28 atoms, 3×3×3 k-mesh, bands at 2 k-points): 55 min on 8 vCPUs (Intel Xeon).", "Together these used 12 vCPU-hours."]}}